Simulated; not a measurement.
{"formula": "AgSn2Bi", "space_group": "P4/mmm", "property": "plasma frequency and Fermi velocity", "method": {"name": "r²SCAN+rVV10", "program": "The DFT code and BoltzTraP2 26.3.1", "known_error": "In our tests on 28 metals, its plasma frequencies missed the measured ones by 13% in the median and were mostly too high, most of all in the magnets Fe and FeSn, at 1.7 and 2.6 times the measured."}, "notes": ["BoltzTraP2 interpolated the bands from 1245 irreducible k-points. The sums over the Fermi surface are at 300 K, without spin–orbit coupling. The plasma frequency is Drude's, unscreened. All electrons are taken to have one mean free path λ, which isn't calculated. Correlations that make electrons heavier are left out."], "structure": {"cell": {"a": 3.242, "c": 9.622}, "sites": [["Ag", "1a", 0, 0, 0], ["Sn", "2h", 0.5, 0.5, 0.2081], ["Bi", "1b", 0, 0, 0.5]], "relaxed_in": "r²SCAN+rVV10", "starting_structure": "a calculated one from the Alexandria database"}, "values": {"plasma_frequency_eV": 8.25, "rms_fermi_velocity_1e5_m_per_s": 11.0, "resistivity_times_mean_free_path_1e-16_ohm_m2": 8.54, "lowest_plasma_frequency_eV": 6.91, "highest_plasma_frequency_eV": 8.84, "resistivity_times_mean_free_path_along_best_axis_1e-16_ohm_m2": 7.67, "resistivity_times_mean_free_path_along_worst_axis_1e-16_ohm_m2": 11.0}, "ground_state": {"method": "r²SCAN+rVV10", "program": "dft", "energy_above_hull_meV_per_atom": 177, "magnetic_order": "none"}, "notes_on_the_results": {"notes": ["The plasma frequency is 8.84 eV in the ab plane and 6.91 along c, with a root mean square of 8.25. On their own k-mesh, these sums have 0.54 states per eV and atom at the Fermi level.", "The resistivity times λ is 7.67 × 10⁻¹⁶ Ω m² in the ab plane and 11.0 along c, with a harmonic mean of 8.54."]}, "run_times": {"this_property": ["r²SCAN+rVV10 single point with band energies, 5 runs (4 atoms, 432 k-points): from 8 s (bands at 192 k-points) to 14 s (bands at 320 k-points) on 4 vCPUs, summing to 56 s.", "r²SCAN+rVV10 single point with band energies, 2 runs (4 atoms, 432 k-points): 6 s (bands at 480 k-points) and 8 s (bands at 1,245 k-points) on 16 vCPUs.", "BoltzTraP2, band interpolation and Boltzmann transport, 4 runs (4 atoms, 6 bands): from 12 s (192 irreducible k-points) to 20 s (1,245 irreducible k-points) on 4 vCPUs (AMD EPYC), summing to 57 s.", "Together these used 11 vCPU-minutes."]}}